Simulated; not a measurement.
{"formula": "Cu2MgSiSe4", "space_group": "Pmn2_1", "property": "point defect", "of": {"defect": "Si vacancy"}, "method": {"name": "HSE06 supercell at one k-point, with the atoms relaxed from where r²SCAN left them after a search in PBEsol, and corrected for its size, with r²SCAN's changes of energy in a larger supercell of 160 atoms", "program": "VASP 6.6.1, with our DFT code for the band gap and the permittivities, and pydefect 0.10.1 for the correction", "known_error": "This sort of defect wasn't checked systematically, but donors' levels deeper than 0.1 eV were 0.3 eV from measured ones on average, and anion vacancies' 0.5 eV; those tests had no larger supercell and no relaxation in the hybrid."}, "notes": ["Charges from +2 to −4 were calculated, in a supercell of 64 atoms whose images lie 12.3 Å apart. There, at one mean-value k-point, away from Γ, VASP relaxed 49 defect structures with PBEsol, and then, with r²SCAN, the best at each charge that the defect held. A relaxation stops, often at its first step in the second functional, once it is predicted to gain under 4 meV more in the first or 8 meV in the second, and that gain is counted. One that runs out of steps may have up to 50 meV left. The size correction (after Kumagai and Oba) uses a static permittivity of 8.8 to 9.3 by axis.", "Each charge's spin was chosen at a k-point that splits degenerate levels, and in PBEsol unless another came close there, so a higher one may be the true one. Only the nearest neighbours are listed, so longer bonds may be left out.", "The remaining notes are on the crystal's structure and ground state.", "r²SCAN puts Cu's and Ag's filled d levels too high, so such a compound's gap is typically 0.6 to 1.1 eV too narrow, and can close."], "caution": "Some of these results are doubtful; see the notes after them.", "values": {"host_band_gap_eV": 2.18, "stable_charges": [2, 1, -1, -2, -3, -4], "further_charges_may_be_stable": true, "transition_levels": [{"charges": "+2/+1", "above_valence_band_eV": 0.36, "below_conduction_band_eV": 1.81}, {"charges": "+1/-1", "above_valence_band_eV": 0.67, "below_conduction_band_eV": 1.51}, {"charges": "-1/-2", "above_valence_band_eV": 1.18, "below_conduction_band_eV": 1.0}, {"charges": "-2/-3", "above_valence_band_eV": 1.67, "below_conduction_band_eV": 0.5}, {"charges": "-3/-4", "above_valence_band_eV": 2.11, "below_conduction_band_eV": 0.07}], "capture_of_a_carrier": {"charge_before": -2, "captures": "hole", "zero_phonon_line_eV": 1.18, "relaxation_energy_eV": 0.17, "mean_phonon_energy_meV": 21, "huang_rhys_factor": 7.9, "classical_barrier_to_nonradiative_capture_eV": 1.51, "emission_peak_if_radiative_eV": 1.01, "emission_width_at_300_K_eV": 0.23}}, "structure": {"cell": {"a": 7.955, "b": 6.782, "c": 6.514}, "sites": [["Cu", "4b", 0.2474, 0.177, 0], ["Mg", "2a", 0, 0.3461, 0.4889], ["Si", "2a", 0, 0.6764, 0.9913], ["Se", "2a", 0, 0.3533, 0.8868], ["Se", "2a", 0, 0.6967, 0.344], ["Se", "4b", 0.2315, 0.8409, 0.8678]], "relaxed_in": "r²SCAN", "starting_structure": "a measured one from the Crystallography Open Database"}, "ground_state": {"method": "r²SCAN", "program": "our DFT code", "energy_above_hull_meV_per_atom": 14, "magnetic_order": "none"}, "notes_on_the_results": {"notes": ["VASP then relaxed the perfect cell and eight of the defect's structures in HSE06, on the same lattice. The perfect cell's atoms moved by up to 0.02 Å, which gained 0.08 eV, and the defect's structures were given the same moves beforehand. The valence-band top is the perfect cell's highest level, moved by r²SCAN's step from its k-point to the true top. The gap of 2.18 eV is HSE06's by our DFT code on r²SCAN's structure, plus the 0.08 eV by which relaxing widened it at the cell's k-point.", "With r²SCAN, VASP also relaxed the states that are stable or nearly so in a larger supercell, of 160 atoms whose images lie 15.9 Å apart, and corrected them likewise. That changed their energies by +0.05 eV at +2, 0.00 eV at +1, +0.04 eV at 0, +0.02 eV at −1, +0.04 eV at −2, −0.03 eV at −3 and −0.10 eV at −4. HSE06 wasn't run in that cell, and its energies at those charges are given the same changes.", "As the Fermi level rises through the gap, the defect's charge goes from +2 to +1, then −1, then −2, then −3, then −4. (+2/+1) lies 0.36 eV above the valence-band top and 1.81 eV below the conduction-band bottom. (+1/−1) lies 0.67 eV above the valence-band top and 1.51 eV below the conduction-band bottom. It takes more than one electron at once (negative U), and there the charge 0 lies 0.26 eV higher. (−1/−2) lies 1.18 eV above the valence-band top and 1.00 eV below the conduction-band bottom. (−2/−3) lies 1.67 eV above the valence-band top and 0.50 eV below the conduction-band bottom. (−3/−4) lies 2.11 eV above the valence-band top and 0.07 eV below the conduction-band bottom.", "Counting from the valence-band top, the study from r²SCAN's energies, in HSE06's gap of 2.10 eV on r²SCAN's structure, has (+2/+1) at 0.28 eV; (+1/−1) at 0.36 eV; (−1/−2) at 1.33 eV; (−2/−3) at 1.81 eV. Not all of that study's levels are settled.", "At a charge of −4, its 4 nearest Se (at first 2.28 Å away) move about 0.05 Å inwards. At a charge of −3, with one unpaired electron and 38% of the atoms' spin on one Se, its 4 nearest Se (at first 2.28 Å away) move about 0.1 Å inwards. At a charge of −2, with two unpaired electrons and 54% of the atoms' spin on three Se, its 4 nearest Se (at first 2.28 Å away) move about 0.1 Å inwards. At a charge of −1, with three unpaired electrons and 54% of the atoms' spin on four Se, its 4 nearest Se (at first 2.28 Å away) move by up to 0.2 Å inwards. At a charge of +1, with one unpaired electron and 77% of the atoms' spin on one Se and two Cu, one Se atom nearby moves 1.6 Å towards the site, and then has 2 Se at 2.40 Å and 1 Mg at 2.92 Å.", "The defect's own relaxation in HSE06 gained 0.06 eV at +2, 0.04 eV at +1, 0.10 eV at 0, 0.03 eV at −1, 0.03 eV at −2, 0.01 eV at −3 and 0.01 eV at −4.", "At a charge of −2 the defect can capture a hole from the valence-band top, which frees 1.18 eV. The atoms then move, by 3.0 amu^½ Å in mass-weighted distance, and give 0.17 eV to phonons, so the emission peaks at 1.01 eV. Of that relaxation, 0.06 eV is the correction for the cell's size, mostly for the ions' polarisation beyond it. The motion and its forces are only those within the cell. By the forces that set off that motion, the phonons' mean energy is 21 meV, and so the Huang–Rhys factor is 7.9. That makes the band 0.14 eV wide at half its height in the cold, and 0.23 eV at 300 K. The two states' parabolas cross 1.5 eV up, which is the classical barrier to capture without light. Any error in HSE06's gap passes into these energies. Stiff modes rule the phonons' mean energy, so the Huang–Rhys factor is a lower bound. In our one test, HSE06 put the emission of C in GaN 0.6 eV too low.", "At a charge of −2 or above, the vacancy's holes can bond the anions around it in many ways. So further starting structures brought those anions together, or moved one towards the empty site. The most promising new structures, if any, were also relaxed in r²SCAN, and count where it finds them clearly lower. A still lower one isn't ruled out. That near the conduction-band bottom, and at so high a charge, (−3/−4) may not lie in the gap at all, given the error of the correction for the cell's size.", "The study in r²SCAN has these doubts, which the hybrid hasn't tested. With the Fermi level at the conduction-band bottom, Mg on Si's site and a distant vacancy of Mg together cost 3.1 eV less, so there this vacancy may turn into such a pair."]}, "run_times": {"this_property": ["Our DFT code, r²SCAN single point (16 atoms, 36 k-points): 23 s on 4 vCPUs (AMD EPYC).", "Our DFT code, HSE06 single point with band energies (16 atoms, 54 k-points, bands at 5 k-points): 5.0 min on 16 vCPUs (AMD EPYC).", "Our DFT code, r²SCAN single point with band energies (16 atoms, 54 k-points, bands at 4 k-points): 20 s on 4 vCPUs (AMD EPYC).", "Our DFT code, r²SCAN DFPT Γ-point phonons, permittivity and Born charges with their ground state (16 atoms, 72 k-points, further k-points of its own for the field's response): 10 min on 4 vCPUs (Intel Xeon 6975P-C).", "pydefect, finite-size charge corrections, 69 runs: 2 to 5 s each on 4 vCPUs, summing to 2.9 min.", "Its runs, timed or not, include those on the perfect crystal, and the semilocal search for the defect's structures."]}}